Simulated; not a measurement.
{"material": "TaCr₂ on AlSb(001)", "family": "metallic compounds on III–V and II–VI semiconductors", "design": {"semiconductor": "AlSb", "face": "(001)", "contact": "TaCr2"}, "name": "TaCr₂ on AlSb(001)", "semiconductor": "AlSb", "semiconductor_face": "(001)", "contact": "TaCr2", "contact_structure": "relaxed from COD 1527318", "contact_space_group": "P6_3/mmc", "spin": "none, so any magnetic order is left out", "terminating_element": null, "segregated_element": null, "method": "Periodic cells of alternating semiconductor and contact, each with two interfaces and its own orientation of the contact, which takes the strain. The learned potential PET-MAD chose each cell's endings and arrangement. Our DFT code then relaxed all but the semiconductor's middle in r²SCAN (PAW, 480 eV). A barrier joins r²SCAN's Fermi level to the bulk's HSE06 band edges through the electrostatic potential in that middle, with spin–orbit coupling in the valence edge. It and the interface energy are means of the cell's two interfaces. The interface energy is against the bulk semiconductor and the strained contact, whose strain energy is the learned potential's, at the chemical potentials given, which are in the middle of any range that is left free, and against the pure element for any added atoms. That with no reservoir has each cell at the potentials that favour it least, of those that the two crystals allow. A relaxation has settled once its forces are under 0.12 eV/Å and the next step promises under 0.03 eV, or once they are under 0.35 eV/Å and two steps have gained under 0.03 eV.", "check_against_measurements": {"summary": "This method failed its comparison with measurements on such contacts. Against 47 published barriers of cleanly laid contacts on III–V crystals, nearly all pure metals and two on an antimony-covered face, it was 0.30 eV off (root mean square), and 0.19 eV too low on average. The difference between two contacts on one crystal was 0.22 eV off, which is worse than the 0.17 eV of predicting none, though the difference between two semiconductors under one metal did beat that. These compounds, the ordered alloys and interface energies are unchecked. So these values are this method's, and aren't known to be a real contact's.", "properties": {}}, "notes": ["with one cell, the barrier is that of the arrangement found, and another search could give a different one", "every interface is clean and at 0 K; the search lets the outer 3 to 4 Å of each crystal mix, which for a reactive metal can take up most or all of the contact, as that may be only 11 Å thick", "the search is short and can miss the lowest arrangement, and the barriers have no image lowering or band bending", "the k-mesh is shifted to leave out the zone's centre, so states at a band's very edge aren't sampled; a negative barrier means that the Fermi level lies in the band, and its size is rough", "VASP supplied the band edges' small steps from the k-mesh to the true extrema, and the spin–orbit shift"], "electron_barrier_eV": 1.11, "hole_barrier_eV": 0.46, "hse06_band_gap_eV": 1.57, "interface_energy_J_per_m2": 1.22, "interface_energy_with_no_reservoir_J_per_m2": 1.34, "values_are": "means over the cells", "cells_without_a_result": 0, "barrier_standard_error_eV": 0.14, "barrier_standard_error_is": "from the 0.14 eV by which such a contact's cells usually scatter", "chemical_potentials_against_the_elements_eV": {"Al": -0.27, "Sb": -0.27, "Ta": -0.16, "Cr": -0.08}, "cells": [{"contact_face": "(10-10)", "contact_strains_percent": [5.5, -7.0], "area_angstrom2": 76.4, "formula": "Al34Cr47Sb32Ta27", "electron_barrier_eV": 1.11, "hole_barrier_eV": 0.46, "interface_energy_J_per_m2": 1.22, "k_mesh": [4, 4, 1], "largest_force_eV_per_angstrom": 0.045, "relaxation_settled": true, "thickest_mixed_layer_angstrom": 0.1, "contact_atoms": 74, "contact_atoms_over_3.6_angstrom_from_the_semiconductors": 45, "structure_from_the_learned_potential": {"lattice_angstrom": [[-8.74, 0.0, 0.0], [-4.37, -8.74, 0.0], [1.117, 3.283, 36.876]], "species": ["Cr", "Cr", "Ta", "Ta", "Ta", "Ta", "Cr", "Cr", "Cr", "Cr", "Cr", "Cr", "Cr", "Cr", "Cr", "Cr", "Cr", "Cr", "Ta", "Ta", "Ta", "Ta", "Cr", "Al", "Al", "Al", "Al", "Al", "Sb", "Sb", "Sb", "Sb", "Al", "Al", "Al", "Al", "Sb", "Sb", "Sb", "Sb", "Al", "Al", "Al", "Al", "Sb", "Sb", "Sb", "Sb", "Al", "Al", "Al", "Al", "Sb", "Sb", "Sb", "Sb", "Al", "Al", "Al", "Al", "Sb", "Sb", "Sb", "Sb", "Al", "Al", "Al", "Al", "Sb", "Sb", "Sb", "Sb", "Al", "Al", "Al", "Al", "Sb", "Sb", "Sb", "Sb", "Al", "Al", "Sb", "Sb", "Al", "Al", "Sb", "Ta", "Al", "Sb", "Ta", "Ta", "Cr", "Cr", "Ta", "Ta", "Ta", "Ta", "Cr", "Cr", "Cr", "Cr", "Cr", "Cr", "Cr", "Cr", "Cr", "Cr", "Cr", "Cr", "Ta", "Ta", "Ta", "Ta", "Cr", "Cr", "Cr", "Cr", "Ta", "Ta", "Ta", "Ta", "Cr", "Cr", "Cr", "Cr", "Cr", "Cr", "Cr", "Cr", "Cr", "Cr", "Cr", "Cr", "Ta", "Ta", "Ta", "Ta", "Cr", "Cr"], "cartesian_positions_angstrom": [[-10.124, -4.691, -15.012], [-3.576, -0.338, -15.012], [-10.269, -7.716, -14.991], [-7.798, -6.049, -14.973], [-1.242, -1.686, -14.938], [-3.73, -3.347, -14.91], [-7.398, -1.399, -14.241], [-4.126, -7.981, -14.217], [-6.289, -3.633, -14.213], [-5.213, -5.777, -14.194], [-3.033, -5.752, -13.545], [-6.306, -8.006, -13.542], [-8.465, -3.595, -13.509], [-5.219, -1.435, -13.49], [-9.553, -5.764, -12.863], [-8.515, -7.978, -12.856], [-3.004, -1.445, -12.813], [-1.975, -3.57, -12.797], [-11.019, -8.161, -12.251], [-7.032, -5.61, -12.181], [-9.126, -1.184, -12.148], [-4.567, -3.84, -12.044], [-6.827, -2.506, -11.944], [-4.665, -6.902, -11.869], [-8.885, -3.884, -11.018], [-4.802, -1.093, -10.964], [-11.346, -5.476, -10.964], [-6.723, -8.307, -10.938], [-9.064, -6.891, -10.399], [-2.41, -2.458, -10.285], [-7.36, -0.747, -9.858], [-6.402, -4.229, -9.769], [-3.94, -4.39, -8.705], [-8.806, -4.335, -8.392], [-3.6, -0.021, -8.405], [-5.217, -8.692, -8.409], [-4.353, -6.518, -7.041], [-8.719, -6.58, -6.904], [-8.797, -2.13, -6.894], [-4.332, -2.229, -7.004], [-6.555, -2.185, -5.408], [-2.185, -2.185, -5.408], [-6.555, -6.555, -5.408], [-10.925, -6.555, -5.408], [-10.925, -8.74, -3.863], [-6.555, -8.74, -3.863], [-6.555, -4.37, -3.863], [-2.185, -4.37, -3.863], [-4.37, -4.37, -2.318], [-8.74, -4.37, -2.318], [0.0, 0.0, -2.318], [-4.37, 0.0, -2.318], [-4.37, -2.185, -0.772], [-8.74, -2.185, -0.772], [-4.37, -6.555, -0.772], [-8.74, -6.555, -0.772], [-10.925, -6.555, 0.772], [-6.555, -6.555, 0.772], [-6.555, -2.185, 0.772], [-2.185, -2.185, 0.772], [-2.185, -4.37, 2.318], [-6.555, -4.37, 2.318], [-10.925, -8.74, 2.318], [-6.555, -8.74, 2.318], [-4.37, 0.0, 3.863], [0.0, 0.0, 3.863], [-4.37, -4.37, 3.863], [-8.74, -4.37, 3.863], [-8.74, -6.555, 5.408], [-4.37, -6.555, 5.408], [-4.37, -2.185, 5.408], [-8.74, -2.185, 5.408], [-2.171, -2.252, 6.965], [-6.578, -2.156, 6.949], [-10.937, -6.487, 6.971], [-6.541, -6.596, 6.956], [-10.398, -4.36, 8.506], [-6.431, -4.366, 8.427], [-6.98, 0.025, 8.471], [-2.23, -0.052, 8.559], [-9.023, -8.554, 9.572], [-4.012, -4.152, 9.622], [-4.359, -6.715, 10.454], [-8.457, -2.418, 10.933], [-7.121, -4.693, 11.034], [-1.275, -0.189, 11.186], [-4.742, -1.694, 11.557], [-7.015, -0.011, 11.834], [-11.097, -5.684, 11.852], [-8.711, -7.065, 11.922], [-2.294, -2.847, 12.093], [-4.725, -4.456, 12.276], [-6.749, -5.787, 13.306], [-9.04, -1.37, 13.327], [-9.092, -4.415, 13.349], [-6.721, -2.76, 13.36], [-4.493, -7.186, 13.4], [-2.641, -0.102, 13.505], [-5.248, -0.354, 13.991], [-10.641, -6.898, 14.054], [-2.946, -4.77, 14.122], [-4.08, -2.441, 14.125], [-7.376, -0.337, 14.748], [-8.452, -6.88, 14.764], [-1.899, -2.513, 14.796], [-5.185, -4.696, 14.847], [-0.82, -0.3, 15.542], [-7.377, -4.661, 15.504], [-6.275, -6.906, 15.525], [-8.464, -2.53, 15.501], [-9.944, -4.95, 16.184], [-3.422, -0.571, 16.238], [-3.686, -6.64, 16.21], [-5.887, -2.254, 16.191], [-10.106, -7.975, 16.229], [-3.541, -3.597, 16.275], [-5.739, -7.973, 17.64], [-7.917, -3.599, 17.624], [-1.513, -2.254, 17.638], [-8.074, -6.62, 17.631], [-7.765, -0.579, 17.634], [-5.586, -4.952, 17.639], [-10.651, -6.902, 18.348], [-4.104, -2.532, 18.362], [-5.187, -0.296, 18.349], [-2.992, -4.674, 18.359], [-6.274, -2.509, 19.065], [-4.088, -6.882, 19.075], [-3.012, -0.322, 19.083], [-9.56, -4.69, 19.062], [-8.461, -2.483, 19.774], [-6.274, -6.862, 19.79], [-0.827, -0.346, 19.796], [-7.374, -4.719, 19.776], [-8.866, -7.135, 20.512], [-2.32, -2.75, 20.514], [-6.967, -0.07, 20.51], [-4.782, -4.45, 20.512], [-4.644, -1.414, 20.523], [-11.194, -5.787, 20.512]]}, "structure_relaxed_in_r2scan": {"lattice_angstrom": [[-8.74, 0.0, 0.0], [-4.37, -8.74, 0.0], [1.104, 3.279, 36.951]], "species": ["Cr", "Cr", "Ta", "Ta", "Ta", "Ta", "Cr", "Cr", "Cr", "Cr", "Cr", "Cr", "Cr", "Cr", "Cr", "Cr", "Cr", "Cr", "Ta", "Ta", "Ta", "Ta", "Cr", "Al", "Al", "Al", "Al", "Al", "Sb", "Sb", "Sb", "Sb", "Al", "Al", "Al", "Al", "Sb", "Sb", "Sb", "Sb", "Al", "Al", "Al", "Al", "Sb", "Sb", "Sb", "Sb", "Al", "Al", "Al", "Al", "Sb", "Sb", "Sb", "Sb", "Al", "Al", "Al", "Al", "Sb", "Sb", "Sb", "Sb", "Al", "Al", "Al", "Al", "Sb", "Sb", "Sb", "Sb", "Al", "Al", "Al", "Al", "Sb", "Sb", "Sb", "Sb", "Al", "Al", "Sb", "Sb", "Al", "Al", "Sb", "Ta", "Al", "Sb", "Ta", "Ta", "Cr", "Cr", "Ta", "Ta", "Ta", "Ta", "Cr", "Cr", "Cr", "Cr", "Cr", "Cr", "Cr", "Cr", "Cr", "Cr", "Cr", "Cr", "Ta", "Ta", "Ta", "Ta", "Cr", "Cr", "Cr", "Cr", "Ta", "Ta", "Ta", "Ta", "Cr", "Cr", "Cr", "Cr", "Cr", "Cr", "Cr", "Cr", "Cr", "Cr", "Cr", "Cr", "Ta", "Ta", "Ta", "Ta", "Cr", "Cr"], "cartesian_positions_angstrom": [[-10.108, -4.678, -15.063], [-3.56, -0.325, -15.074], [-10.244, -7.719, -15.046], [-7.774, -6.014, -15.011], [-1.224, -1.672, -15.028], [-3.718, -3.335, -14.953], [-7.39, -1.376, -14.311], [-4.096, -7.954, -14.269], [-6.27, -3.613, -14.243], [-5.188, -5.749, -14.237], [-3.03, -5.722, -13.594], [-6.299, -7.967, -13.614], [-8.443, -3.569, -13.584], [-5.231, -1.426, -13.557], [-9.529, -5.734, -12.907], [-8.474, -7.949, -12.91], [-3.019, -1.387, -12.875], [-1.966, -3.553, -12.839], [-11.001, -8.139, -12.343], [-7.015, -5.568, -12.221], [-9.16, -1.212, -12.287], [-4.545, -3.753, -12.074], [-6.842, -2.437, -11.963], [-4.64, -6.888, -11.892], [-8.901, -3.863, -11.061], [-4.808, -1.046, -10.971], [-11.316, -5.418, -10.99], [-6.697, -8.282, -10.995], [-9.044, -6.869, -10.475], [-2.429, -2.413, -10.374], [-7.605, -0.52, -10.003], [-6.398, -4.107, -9.814], [-3.948, -4.459, -8.712], [-8.852, -4.371, -8.425], [-3.633, -0.109, -8.459], [-5.276, -8.754, -8.287], [-4.371, -6.551, -7.01], [-8.712, -6.635, -6.944], [-8.791, -2.188, -6.891], [-4.321, -2.297, -7.0], [-6.555, -2.185, -5.408], [-2.185, -2.185, -5.408], [-6.555, -6.555, -5.408], [-10.925, -6.555, -5.408], [-10.925, -8.74, -3.863], [-6.555, -8.74, -3.863], [-6.555, -4.37, -3.863], [-2.185, -4.37, -3.863], [-4.37, -4.37, -2.318], [-8.74, -4.37, -2.318], [0.0, 0.0, -2.318], [-4.37, 0.0, -2.318], [-4.37, -2.185, -0.772], [-8.74, -2.185, -0.772], [-4.37, -6.555, -0.772], [-8.74, -6.555, -0.772], [-10.925, -6.555, 0.772], [-6.555, -6.555, 0.772], [-6.555, -2.185, 0.772], [-2.185, -2.185, 0.772], [-2.185, -4.37, 2.318], [-6.555, -4.37, 2.318], [-10.925, -8.74, 2.318], [-6.555, -8.74, 2.318], [-4.37, 0.0, 3.863], [0.0, 0.0, 3.863], [-4.37, -4.37, 3.863], [-8.74, -4.37, 3.863], [-8.74, -6.555, 5.408], [-4.37, -6.555, 5.408], [-4.37, -2.185, 5.408], [-8.74, -2.185, 5.408], [-2.175, -2.288, 6.959], [-6.574, -2.149, 6.951], [-10.938, -6.508, 6.967], [-6.537, -6.619, 6.95], [-10.458, -4.387, 8.521], [-6.482, -4.387, 8.413], [-6.962, 0.022, 8.482], [-2.213, -0.079, 8.553], [-9.002, -8.593, 9.576], [-4.079, -4.149, 9.641], [-4.345, -6.73, 10.486], [-8.506, -2.391, 10.921], [-7.096, -4.64, 11.028], [-1.349, -0.171, 11.213], [-4.761, -1.748, 11.548], [-7.018, -0.017, 11.85], [-11.079, -5.641, 11.826], [-8.728, -7.077, 11.952], [-2.294, -2.823, 12.218], [-4.741, -4.482, 12.334], [-6.735, -5.793, 13.297], [-9.047, -1.364, 13.358], [-9.071, -4.407, 13.354], [-6.734, -2.742, 13.381], [-4.452, -7.203, 13.44], [-2.618, -0.06, 13.568], [-5.204, -0.34, 13.987], [-10.636, -6.868, 14.046], [-2.934, -4.771, 14.158], [-4.128, -2.425, 14.157], [-7.379, -0.323, 14.768], [-8.425, -6.864, 14.78], [-1.898, -2.494, 14.85], [-5.163, -4.701, 14.867], [-0.804, -0.291, 15.582], [-7.363, -4.644, 15.533], [-6.263, -6.864, 15.552], [-8.433, -2.525, 15.541], [-9.932, -4.932, 16.191], [-3.419, -0.543, 16.274], [-3.667, -6.638, 16.258], [-5.866, -2.247, 16.208], [-10.097, -7.958, 16.208], [-3.535, -3.587, 16.279], [-5.73, -7.966, 17.664], [-7.907, -3.585, 17.663], [-1.502, -2.25, 17.666], [-8.062, -6.599, 17.67], [-7.743, -0.574, 17.668], [-5.571, -4.93, 17.67], [-10.626, -6.892, 18.346], [-4.084, -2.515, 18.384], [-5.189, -0.281, 18.348], [-2.985, -4.666, 18.38], [-6.256, -2.495, 19.087], [-4.072, -6.868, 19.087], [-3.009, -0.32, 19.106], [-9.556, -4.682, 19.078], [-8.456, -2.478, 19.804], [-6.278, -6.862, 19.803], [-0.807, -0.333, 19.815], [-7.355, -4.703, 19.813], [-8.864, -7.124, 20.517], [-2.307, -2.735, 20.537], [-6.949, -0.063, 20.514], [-4.776, -4.431, 20.526], [-4.625, -1.41, 20.538], [-11.2, -5.766, 20.521]]}}], "notes_on_the_results": {"notes": ["the search could add or remove atoms at the chemical potentials given, as if from a reservoir, and the interface energy includes what that gained; had the two crystals been their only source, with pure elements left over, the same cells would give 1.34 J/m², or less if those elements reacted in turn"]}, "run_times": ["structure search with the learned potential PET-MAD (140 atoms): 913 s on 16 vCPUs (AMD EPYC).", "r²SCAN relaxation in our DFT code (140 atoms): 163 s on 16 vCPUs (AMD EPYC).", "r²SCAN single point in our DFT code (140 atoms): 1,148 s on 16 vCPUs (AMD EPYC)."]}